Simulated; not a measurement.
{"subject": "Segregation of S in place of Al to the coincidence interface of Al3Sc(111) with N-terminated wurtzite AlN(000-1)", "series": ["Guests in place of Al at the coincidence interface of Al3Sc(111) with N-terminated wurtzite AlN(000-1), in which the guest changes", "S in place of Al at the interfaces of Al3Sc (L12), in which the other material or the faces that meet changes"], "method": "Plane-wave PAW r²SCAN, at a cutoff of 510 eV, with no spin–orbit coupling, zero-point energy or entropy. The periodic cell has 212 sites and one guest for every 1.16 nm² of the interface, 11.6 Å from its images. Its size is fixed, and its second interface, whose atoms are held, is 16.5 Å away across the Al3Sc. The learned potential PET-MAD proposed forms at the interface from 85 starts. r²SCAN relaxed 7 of those forms, mostly the likeliest to be lowest. The perfect crystal, in a cell of 108 sites, was searched likewise. Throughout, the perfect crystal included, the guest replaces one Al atom. It may prefer another sort of site, which isn't compared here. A guest beside a vacancy wasn't tried, and a large one may lie lower there. Nor was it tried on the sites of the AlN or inside that, where it may lie lower. Relaxations ran to 0.015 eV/Å, looser than the program's default, on 4 k-points with a Gaussian smearing of 0.25 eV. Each energy is a single point on 20 k-points, at a smearing of 0.15 eV, with a search for lower electronic states, extrapolated to no smearing. In those the program solves a few k-points and interpolates to the rest, which isn't its default, and the search's trials take a coarser mesh. The other cells' meshes are about as dense. The other methods are such single points on r²SCAN's lowest structures, scaled to their own volume of Al3Sc: PBEsol (480 eV, lengths × 0.9961) and RPBE (480 eV, lengths × 1.0128). Neighbours are an element's atoms up to 1.25 times as far as its nearest. A Bader charge is left out where the program warned that the basins are ill-defined. A segregation energy is a form's energy less that of the guest's lowest form in the perfect crystal, so a negative one means that the interface binds it. Whether the guest would dissolve or precipitate isn't tested.", "known_errors": "In our tests on 6 cases at interfaces, twice the area moved the lowest segregation energy by 0.04 eV on average (8% of the mean size, and at most 0.11 eV), and the change in the work of separation by 0.07 eV on average (8% of the mean size, and at most 0.18 eV). Harder searches on other potentials found a form over 0.05 eV lower, in the bulk or at the interface, in none of 20 random cases, and on the faces in 4 of 20. None of those tests had a compound wire or SiO2. ", "lab_check": "Too few measurements could be compared to pass or fail our segregation energies at interfaces. Against the only one, a loosely measured enthalpy at Al's interface with Al₂O₃, r²SCAN bound the guest too weakly, by 57% of the measured size.", "clean_interface": {"method": "r²SCAN", "surface_cells_of_wire_and_partner": [4, 13], "angle_between_their_shortest_lattice_vectors_deg": 13.9, "wire_strain_percent": 0, "partner_principal_strains_percent": [3.2, 3.2], "wire_thickness_A": 16.5, "partner_thickness_A": 10.2, "wire_atoms_in_a_full_layer": 16, "wire_atoms_added_at_the_interface": 12, "wires_outer_layers": [{"atoms": 13, "spacing_from_the_partners_first_layer_A": 1.99}], "pairs_across_the_interface": {"Al-Al": {"shortest_A": 2.93}, "Al-N": {"shortest_A": 1.93, "within_2.3_A": {"pairs_per_nm2": 7.8, "mean_A": 1.95}}, "Sc-Al": {"shortest_A": 3.04, "within_3.49_A": {"pairs_per_nm2": 10.4, "mean_A": 3.22}}, "Sc-N": {"shortest_A": 2.09, "within_2.89_A": {"pairs_per_nm2": 3.5, "mean_A": 2.11}}}, "work_of_separation_J_m2": 3.52, "parted_face": "The faces keep the interface's own arrangement or number of atoms, so they aren't both perfect.", "work_of_adhesion_against_a_perfect_face_J_m2": 3.15, "work_of_parting_one_layer_within_the_wire_J_m2": 1.97, "found_by": "learned potentials' searches over translations and the number of the wire's formula units, with the lowest forms relaxed in r²SCAN. The orientation and termination were chosen, and the interface was kept sharp.", "antisites": "Unlike atoms of the wire have changed places beside the clean interface, so some may lie on the other element's sites. Sites here are named by their atoms in the clean cell. So a guest or vacancy in such an atom's place is really on the other sublattice, and its binding includes that antisite's removal, while the other element in its place restores the crystal's order."}, "in_the_perfect_crystal": [{"form": "in place of Al", "r²SCAN": {"site_without_the_guest": {"neighbours": "4 Sc at a mean 2.89 Å and 8 Al at a mean 2.89 Å", "Voronoi_volume_A3": 17.1}, "guest_off_that_site_A": 0.51, "guest_to_neighbours_A": {"Al": [2.64, 2.64, 2.65, 2.65], "Sc": [2.81, 2.82, 2.82, 2.84]}, "guest_Voronoi_volume_A3": 17.0, "largest_move_of_the_host_A": 0.12, "guest_Bader_charge_e": -1.68}}], "at_the_interface": [{"form": "off its site, 1.6 Å from the plane, with one Al site left empty 1.5 Å away", "such_places_per_nm2": 0.86, "r²SCAN": {"site_without_the_guest": {"neighbours": "1 N at a mean 1.96 Å and 8 Al at a mean 3.03 Å", "Voronoi_volume_A3": 18.8}, "guest_off_that_site_A": 1.5, "guest_to_neighbours_A": {"Al": [2.4, 2.47], "Sc": [2.46, 2.5, 2.56], "N": [3.04, 3.37, 3.41]}, "guest_Voronoi_volume_A3": 17.8, "largest_move_of_the_host_A": 1.36, "guest_Bader_charge_e": -1.67, "segregation_energy_eV": -2.12}}, {"form": "in place of Al, 1.7 Å from the plane", "such_places_per_nm2": 0.86, "r²SCAN": {"site_without_the_guest": {"neighbours": "1 N at a mean 1.96 Å and 8 Al at a mean 3.03 Å", "Voronoi_volume_A3": 18.8}, "guest_off_that_site_A": 1.48, "guest_to_neighbours_A": {"Al": [2.4, 2.46], "Sc": [2.45, 2.5, 2.56], "N": [3.03, 3.37, 3.44]}, "guest_Voronoi_volume_A3": 17.8, "largest_move_of_the_host_A": 1.37, "guest_Bader_charge_e": -1.67, "segregation_energy_eV": -2.1}}, {"form": "in place of Al, 1.7 Å from the plane (the roomiest site)", "such_places_per_nm2": 0.86, "r²SCAN": {"site_without_the_guest": {"neighbours": "1 N at a mean 1.95 Å and 8 Al at a mean 3.03 Å", "Voronoi_volume_A3": 18.8}, "guest_off_that_site_A": 1.49, "guest_to_neighbours_A": {"Al": [2.39, 2.46], "Sc": [2.45, 2.5, 2.56], "N": [3.02, 3.38, 3.43]}, "guest_Voronoi_volume_A3": 17.8, "largest_move_of_the_host_A": 1.37, "guest_Bader_charge_e": -1.67, "segregation_energy_eV": -2.05}}, {"form": "in place of Al, 3.3 Å from the plane", "such_places_per_nm2": 0.86, "r²SCAN": {"site_without_the_guest": {"neighbours": "7 Al at a mean 2.89 Å and 3 Sc at a mean 2.87 Å", "Voronoi_volume_A3": 18.3}, "guest_off_that_site_A": 1.08, "guest_to_neighbours_A": {"Al": [2.42, 2.49, 2.6], "Sc": [2.59, 2.62, 2.99]}, "guest_Voronoi_volume_A3": 18.4, "largest_move_of_the_host_A": 0.52, "segregation_energy_eV": -1.79}}, {"form": "in place of Al, 3.3 Å from the plane", "such_places_per_nm2": 0.86, "r²SCAN": {"site_without_the_guest": {"neighbours": "7 Al at a mean 2.88 Å and 3 Sc at a mean 2.87 Å", "Voronoi_volume_A3": 18.3}, "guest_off_that_site_A": 1.05, "guest_to_neighbours_A": {"Al": [2.42, 2.49, 2.6], "Sc": [2.59, 2.63, 2.97]}, "guest_Voronoi_volume_A3": 18.4, "largest_move_of_the_host_A": 0.51, "segregation_energy_eV": -1.76}}, {"form": "in place of Al, 3.3 Å from the plane", "such_places_per_nm2": 0.86, "r²SCAN": {"site_without_the_guest": {"neighbours": "7 Al at a mean 2.88 Å and 3 Sc at a mean 2.87 Å", "Voronoi_volume_A3": 18.3}, "guest_off_that_site_A": 1.06, "guest_to_neighbours_A": {"Al": [2.42, 2.49, 2.6], "Sc": [2.59, 2.63, 2.98]}, "guest_Voronoi_volume_A3": 18.5, "largest_move_of_the_host_A": 0.51, "segregation_energy_eV": -1.74}}, {"form": "in place of Al, 3.6 Å from the plane (the tightest site)", "such_places_per_nm2": 0.86, "r²SCAN": {"site_without_the_guest": {"neighbours": "8 Al at a mean 2.92 Å and 4 Sc at a mean 2.89 Å", "Voronoi_volume_A3": 17.3}, "guest_off_that_site_A": 0.6, "guest_to_neighbours_A": {"Al": [2.54, 2.73, 2.78, 2.81], "Sc": [2.66, 2.69, 2.89, 2.9]}, "guest_Voronoi_volume_A3": 17.3, "largest_move_of_the_host_A": 0.39, "guest_Bader_charge_e": -1.64, "segregation_energy_eV": -0.73}}], "lowest_form": {"segregation_energy_eV": {"r²SCAN": -2.12, "PBEsol": -1.72, "RPBE": -1.7}, "agreement": "The methods agree on the sign. In r²SCAN, PBEsol and RPBE the interface binds the guest. They span 0.42 eV, or 20% of the largest."}, "cohesion": {"method": "The cell is parted between its two materials by 13 Å of vacuum, with a dipole correction, and relaxed. The change in the work of separation is the guest's energy on the faces less that in its lowest form at the interface (Rice and Wang's measure), so a positive one strengthens it and a negative one embrittles it. This is ideal brittle parting, with no plasticity, and it matters only as far as the guest gathers there. r²SCAN relaxed 3 of the potential's forms on the faces. The two materials stay joined at the cell's second interface.", "lab_check": "This sort missed its lab check, of the sign of a guest's effect on adhesion. With the guest in the lowest form that counted on either face, r²SCAN (in some cases r²SCAN+rVV10) had the right sign in 12 of 13 cases where it lowers a measured adhesion, and in 6 of 11 where it raises one (3 of 11 before we found values on oxides' faces unsound, and stopped counting them). With the guest kept on the wire's face those were 9 of 13 and 9 of 11. Most of the measurements are loose, and a bare face can be far more reactive than a real one.", "doubts": ["Some of these results are doubtful; see the notes after them."], "with_the_guest_on_the_face_of_the_wire": {"form": "in the outermost plane of the face of Al3Sc, with one Al site left empty 2.2 Å away", "r²SCAN": {"site_without_the_guest": {"neighbours": "3 Al at a mean 2.67 Å and 4 Sc at a mean 3.40 Å"}, "guest_off_that_site_A": 2.17, "guest_to_neighbours_A": {"Al": [2.51, 2.51], "Sc": [2.71, 2.74, 2.76]}, "largest_move_of_the_host_A": 0.2, "guest_Bader_charge_e": -1.59, "change_in_work_function_eV": -0.02, "segregation_energy_eV": -3.22}}, "with_the_guest_on_the_face_of_the_other_material": "No form there counted, so there's no value, though that parting may be the easier one.", "notes_on_the_results": {"doubts": ["In r²SCAN, PBEsol and RPBE, on the faces, the cell without the guest is magnetic, and the guest can change its moments.", "The clean Al3Sc parts more easily within itself, so this isn't where the joint would break, and its own atoms may also gain by staying on the other face.", "So its faces are metastable, and the value of a guest that disturbs them is unsure by up to about 0.4 eV."]}}, "structure": {"about": "The lowest form at the interface, relaxed in r²SCAN, in Å, from the guest outwards. The interface is normal to z.", "cell": [[11.558, 0.0, 0.0], [-5.779, 10.01, 0.0], [0.436, -1.821, 26.687]], "atoms": "S 0.00 0.00 0.00; Al 1.15 -1.03 -1.84; Sc -2.08 -1.24 0.38; Al -0.22 1.50 -1.95; Sc -1.21 2.11 0.57; Sc 1.25 -2.03 0.93; N 1.30 -0.47 2.70; N -1.85 -1.16 2.56; Al 2.65 1.44 -1.58; N -0.94 1.95 2.64; Al 0.86 1.36 3.09; Al -0.11 -1.63 3.25; Al -2.98 1.41 -1.72; Al -0.38 -3.46 -1.39; Al 2.53 2.83 0.70; Al -2.27 0.63 3.12; N 0.45 -3.34 2.61; Sc 1.23 0.65 -4.10; N 2.20 2.69 2.60; Al -0.32 -1.86 -3.95; Al -4.23 1.03 0.63; Al -1.70 0.58 -4.04; Al 4.33 0.52 0.72; Sc 4.03 -1.07 -1.67; Sc 1.23 4.05 -1.58; Al 3.07 -0.87 3.21; Al 2.46 -3.54 -1.45; Al -1.66 3.96 -1.58; Al -3.18 -3.28 -1.67; Al 3.93 -2.80 0.69; Al -4.49 -0.94 -1.78; N -4.06 1.19 2.59; Al -3.13 -2.44 3.15; Al -1.37 3.75 3.19; N 3.49 -2.65 2.63; N 4.40 0.39 2.65; Al 2.62 -1.87 -4.07; Al -0.24 3.18 -4.09; Al -2.79 -4.39 0.65; N 0.87 1.44 5.03; N -0.07 -1.64 5.13; Al -3.14 -1.83 -4.04; Al 2.17 -3.93 3.19; Al 3.99 2.20 3.15; N -2.25 0.65 5.04; Al -3.14 4.55 0.70; N -2.68 -4.26 2.58; Al -0.85 -4.67 3.09; Al 2.63 3.15 -3.97; Al 1.29 -0.34 5.58; Al 1.75 4.48 3.15; Al 4.08 0.63 -4.01; N -3.14 4.30 2.62; Al -3.14 3.12 -4.00; Al -0.91 1.94 5.58; Al 1.13 -4.35 -3.95; Al -1.83 -1.13 5.63; N 3.11 -0.87 5.14; Sc -1.73 -4.38 -3.97; Sc -4.62 0.67 -4.06; Sc -4.58 3.87 -1.61; Al -4.45 2.99 3.14; Al -5.38 -0.12 3.17; Al -0.29 -0.22 -6.40; N -3.13 -2.43 5.06; Al -6.06 1.44 -1.61; N -1.36 3.75 5.08; Al 2.19 2.73 5.58; Al 0.41 -3.43 5.61; Al 5.52 -3.47 -1.67; N 2.19 -3.95 5.08; N 3.99 2.21 5.09; Al 1.15 2.31 -6.41; Al 2.61 -0.23 -6.42; N -0.90 -4.71 5.02; Al 5.28 -3.20 3.17; Al -4.00 1.19 5.59; N 1.76 4.52 5.05; Sc 6.63 -2.19 0.62; Sc -1.74 2.29 -6.41; Sc 1.15 -2.72 -6.38; Al -6.21 3.24 0.72; Al 5.52 -1.87 -4.05; Sc 4.03 -4.36 -3.94; Al -1.74 -2.73 -6.38; Al 3.53 -2.68 5.62; Al -3.19 -0.21 -6.41; Al 4.43 0.42 5.65; N -4.45 2.98 5.05; N -5.36 -0.09 5.10; N 6.63 -1.92 2.70; Al -2.68 -4.22 5.60; Al 5.58 -5.02 0.74; N 1.29 -0.33 7.49; N -6.21 3.51 2.63; Al -3.13 4.27 5.62; N -0.90 1.96 7.49; N -1.81 -1.11 7.53; Sc 4.04 2.29 -6.36; Al -6.05 3.15 -3.98; N 5.29 -3.19 5.07; Al -0.30 4.80 -6.39; Al 4.04 -2.73 -6.39; N 5.75 -5.01 2.68; Al -0.03 -1.62 8.04; Al -4.62 2.31 -6.39; Al 0.88 1.47 8.05; N 0.43 -3.43 7.52; N 2.19 2.77 7.49; Al 2.59 4.79 -6.37; Al -2.20 0.69 8.08; Al 5.48 -0.23 -6.40; N -3.97 1.19 7.49; Al -3.19 4.80 -6.37; Al 3.02 -0.92 7.99; Al -7.47 4.02 -1.52; N 3.52 -2.69 7.51; N 4.44 0.43 7.64; Al 6.65 -1.92 5.57; Al -0.31 1.43 -8.77; Al 1.14 -1.07 -8.76; Al -3.12 -2.41 8.05; Al -1.34 3.75 8.04; Sc -1.75 -1.07 -8.77; N -2.68 -4.21 7.51; Al -6.22 3.52 5.57; Al 6.95 -4.33 -4.01; N -3.13 4.27 7.52; Al 3.97 2.33 7.99; Al 2.59 1.43 -8.76; Al 2.19 -3.97 8.08; Al -0.89 -4.70 8.05; Al -3.19 1.45 -8.77; Al 5.76 -4.98 5.60; Al -0.31 -3.56 -8.75; Al -5.24 -0.13 7.99; Al -4.44 2.98 8.05; Sc 1.13 3.94 -8.77; Sc 4.04 -1.07 -8.78; Al -1.76 3.95 -8.76; Al 2.59 -3.57 -8.75; Sc 6.93 -2.72 -6.42; Al -4.63 -1.06 -8.77; Al -3.20 -3.57 -8.76; Al -6.07 4.80 -6.37; N 0.00 -1.61 9.95; N 0.92 1.50 9.94; Al 5.31 -3.18 8.05; N 6.66 -1.92 7.48; N -2.18 0.69 10.02; N -6.21 3.53 7.48; N 3.08 -0.86 9.90; Al 1.33 -0.29 10.55; Sc -4.64 3.95 -8.77; N 5.77 -4.97 7.51; N -3.12 -2.39 9.96; N -1.34 3.77 9.94; Al -6.08 1.44 -8.75; Al -1.78 -1.13 10.55; Al -0.84 2.02 10.56; Al 4.45 0.44 9.83; N 4.00 2.27 9.90; Al 5.47 -3.57 -8.77; N 2.20 -3.97 10.01; N -0.89 -4.70 9.96; Al 0.42 -3.40 10.55; Al 2.24 2.77 10.57; Sc 1.13 0.55 -11.11; N -5.30 -0.10 9.90; N -4.43 2.95 9.95; Al -1.76 0.58 -11.15; Al -0.33 -1.91 -11.15; Al -3.98 1.17 10.58; Al 3.52 -2.64 10.56; Al -0.33 3.08 -11.17; Al 2.59 -1.92 -11.15; Al -2.65 -4.17 10.55; N 5.28 -3.15 9.94; Al -3.21 -1.91 -11.15; Al -3.10 4.22 10.56; Al -4.92 -1.90 10.55; Al 2.55 3.08 -11.12; Al 4.03 0.58 -11.12; Al -3.23 3.12 -11.15; Sc -4.63 0.61 -11.11; Al -7.54 3.95 -8.74; Al 7.53 -5.45 8.08; Al 1.11 5.57 -11.15; Sc -1.77 5.59 -11.11; Al 5.47 -1.91 -11.17; Al -6.19 3.50 10.55; Al 5.71 -4.94 10.55; Al -6.11 3.11 -11.11; Al 0.11 -2.09 13.10; Al 1.54 0.36 13.17; Sc -1.40 0.42 13.19; Al -4.67 5.60 -11.16; Al 0.06 2.88 13.13; Al -2.80 -2.07 13.09; N 7.53 -5.43 10.02; Al 3.03 -2.08 13.19; Al -2.81 2.97 13.13; Al 2.97 2.87 13.20; Al -4.28 0.45 13.20; Al -1.36 -4.60 13.10; Sc 4.43 0.41 13.28; Sc 1.56 -4.54 13.19; Sc -7.58 5.60 -11.11; Al 5.92 -2.06 13.16; Al 4.48 -4.60 13.13; Al -5.73 2.94 13.17; Sc 7.35 -4.63 13.19"}, "run_times": ["relaxations with the learned potential PET-MAD, which propose the guest's sites, 3 runs (108 to 212 atoms): 130 to 913 s each on 16 vCPUs (AMD EPYC, Intel Xeon).", "r²SCAN relaxation, 17 runs (108 to 212 atoms): 79 to 1,358 s each on 8 vCPUs (AMD EPYC, Intel Xeon).", "r²SCAN single point, with a search for lower electronic states, in the DFT code, 2 runs (108 atoms): 355 to 418 s each on 8 vCPUs (AMD EPYC).", "PBEsol stresses of the perfect crystal, for its lattice, in the DFT code (4 atoms): 5 s on 16 vCPUs (AMD EPYC).", "PBEsol single point, with a search for lower electronic states, in the DFT code, 2 runs (108 atoms): 137 to 154 s each on 8 vCPUs (AMD EPYC).", "RPBE stresses of the perfect crystal, for its lattice, in the DFT code (4 atoms): 5 s on 16 vCPUs (AMD EPYC).", "RPBE single point, with a search for lower electronic states, in the DFT code, 2 runs (108 atoms): 140 to 166 s each on 8 vCPUs (AMD EPYC).", "r²SCAN single point, with a search for lower electronic states, in the DFT code, 4 runs (212 atoms): 36 to 136 s each on one H100.", "r²SCAN single point, with a search for lower electronic states, in the DFT code, 7 runs (212 atoms): 598 to 2,753 s each on 16 vCPUs (AMD EPYC, Intel Xeon).", "PBEsol single point, with a search for lower electronic states, in the DFT code (212 atoms): 937 s on 16 vCPUs (Intel Xeon).", "PBEsol single point, with a search for lower electronic states, in the DFT code, 3 runs (212 atoms): 25 to 101 s each on one H100.", "RPBE single point, with a search for lower electronic states, in the DFT code (212 atoms): 460 s on 16 vCPUs (AMD EPYC).", "RPBE single point, with a search for lower electronic states, in the DFT code, 3 runs (212 atoms): 24 to 106 s each on one H100.", "r²SCAN relaxation, 3 runs (212 atoms): 30 to 59 s each on one H100.", "r²SCAN relaxation, 3 runs (212 atoms): 1,138 to 2,723 s each on 16 vCPUs (AMD EPYC, Intel Xeon)."]}